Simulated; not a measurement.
{"formula": "LiTl2RuCl6", "space_group": "P-3m1", "property": "effective masses", "method": {"name": "r²SCAN+rVV10 without spin–orbit coupling or phonons, as the bare bands' conductivity masses, averaged over each edge's carriers at 300 K", "program": "The DFT code and BoltzTraP2 26.3.1"}, "notes": ["A carrier's mass is the harmonic mean over directions.", "The distance to the next band is the least at one k-point, among the states within 0.1 eV of the edge.", "The masses are averaged over magnetic domains.", "Spin–orbit coupling on its heavy atoms can change the masses markedly.", "The moments are held in their order, which a real crystal may have lost at 300 K. Another order, even of nearly the same energy, can halve or double a heavy mass.", "The remaining notes are on the crystal's structure and ground state.", "Without a U, the gap in r²SCAN+rVV10 of a compound with moments on an open d shell can be several times too narrow.", "The magnetic orders were compared without spin–orbit coupling, which is strong on Ru, and can change which is lowest.", "r²SCAN+rVV10 can choose the wrong magnetic order, or give one to a crystal that really has none."], "caution": "Some of these results are doubtful; see the notes after them.", "values": {"electron_mass_mₑ": 4.4, "electron_masses_by_direction_mₑ": {"in the ab plane": 3.1, "along c": 25}, "electron_density_of_states_mass_mₑ": 4.5, "effective_density_of_conduction_states_at_300_K_per_cm3": 2.4e+20, "distance_to_the_next_conduction_band_of_its_spin_eV": 1.34, "hole_mass_mₑ": 6.2, "hole_masses_by_direction_mₑ": {"in the ab plane": 5.1, "along c": 11}, "hole_density_of_states_mass_mₑ": 8.5, "effective_density_of_valence_states_at_300_K_per_cm3": 6.3e+20, "distance_to_the_next_valence_band_of_its_spin_eV": 0.0}, "structure": {"cell": {"a": 6.829, "c": 5.883}, "sites": [["Li", "1a", 0, 0, 0], ["Tl", "2d", "1/3", "2/3", 0.2857], ["Ru", "1b", 0, 0, 0.5], ["Cl", "6i", 0.1634, 0.8366, 0.7327]], "relaxed_in": "r²SCAN+rVV10", "starting_structure": "a calculated one, made by putting other elements into a structure from the Materials Project or the Crystallography Open Database and relaxing it with the learned potential PET-OMat"}, "ground_state": {"method": "r²SCAN+rVV10", "program": "dft", "energy_above_hull_meV_per_atom": 8, "magnetic_order": "antiferromagnetic"}, "notes_on_the_results": {"notes": ["The gap of these bands, 0.47 eV, is well under HSE06's, 1.89, so their edges may be other states than the real ones, or have other shapes.", "The magnetic cell is twice as large as the crystal's primitive cell. That folds the bands, so the next band can be the same one, brought from another wavevector.", "The remaining notes are on the crystal's structure and ground state.", "In its magnetic order, a distortion strains the crystal by up to 0.9% and shifts atoms by up to 0.02 Å, which is averaged out in the structure that is given."], "on_the_method": {"known_error": "We have no test on magnets or on bands as narrow as its electrons' and holes', whose masses depend strongly on the functional, and whose real carriers often hop as small polarons."}}, "run_times": {"this_property": ["r²SCAN+rVV10 single point with band energies, 6 runs (20 atoms, 144 k-points, spin-polarised): from 17 s (bands at 7 k-points) to 90 s (bands at 320 k-points) on 16 vCPUs (AMD EPYC), summing to 4.5 min.", "BoltzTraP2, band interpolation and Boltzmann transport (20 atoms, 10 bands, 240 irreducible k-points): 4 s on 4 vCPUs (Intel Xeon).", "Together these used 71 vCPU-minutes."]}}